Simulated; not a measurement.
{"formula": "Li5La5Si4N12", "space_group": "P-4b2", "property": "point defect", "of": {"defect": "P on Si's site"}, "method": {"name": "r²SCAN supercell at one k-point, searched from several starting structures in PBEsol, relaxed in VASP, given its energies by single points in our DFT code, corrected for its size, and set against HSE06's band edges", "program": "VASP 6.6.1 for the supercells' structures, with our DFT code for their energies, our DFT code for the band edges and the permittivity, and pydefect 0.10.1 for the correction", "known_error": "Twenty donors' levels were 0.15 eV from measured ones on average, but the seven deeper than 0.1 eV were 0.4 off and the worst 1.4; formation energies were 0.5 eV off for Schottky and Frenkel pairs, nearly all in halides, and a like calculation of neutral oxygen vacancies was 0.8 eV off. All those tests but the oxygen vacancies' had VASP's energies for the supercells, and not our DFT code's. The cells weren't relaxed again in our DFT code, which would usually change the energies only slightly."}, "notes": ["Charges from +1 to −1 were calculated, in a supercell of 104 atoms whose images lie 11.2 Å apart. There, at one mean-value k-point, away from Γ, VASP relaxed twelve defect structures with PBEsol, and then, with r²SCAN, the best at each charge that the defect held. A relaxation stops, often at its first step in the second functional, once it is predicted to gain under 4 meV more in the first or 8 meV in the second, and that gain is counted. One that runs out of steps may have up to 50 meV left. The size correction (after Kumagai and Oba) uses a static permittivity of 17.3 to 18.5 by axis.", "The remaining notes are on the crystal's structure and ground state.", "The gap in r²SCAN is typically 20 to 30% too narrow, by our tests."], "caution": "Some of these results are doubtful; see the notes after them.", "structure": {"cell": {"a": 11.043, "c": 5.586}, "sites": [["Li", "2c", 0, 0.5, 0], ["Li", "8i", 0.1153, 0.293, 0.1443], ["La", "2d", 0, 0.5, 0.5], ["La", "8i", 0.1178, 0.8773, 0.2672], ["Si", "8i", 0.1105, 0.7323, 0.7628], ["N", "4g", 0.2128, 0.7128, 0], ["N", "4h", 0.1722, 0.6722, 0.5], ["N", "8i", 0.0301, 0.3325, 0.8051], ["N", "8i", 0.1062, 0.8909, 0.734]], "relaxed_in": "r²SCAN", "starting_structure": "a calculated one from the Materials Project"}, "values": {"host_band_gap_eV": 3.54, "stable_charges": [1, 0], "transition_levels": [{"charges": "+1/0", "above_valence_band_eV": 3.48, "below_conduction_band_eV": 0.06, "kind": "shallow donor"}], "formation_energy_with_fermi_level_at_valence_band_top_eV": {"+1": -2.22, "0": 1.26, "-1": 5.17}, "formation_energy_with_fermi_level_in_mid_gap_eV": -0.45, "growth_for_these_energies": {"favours_the_defect": "most", "chemical_potentials_from_elements_at_0_K_eV": {"P": -1.61, "Si": -2.62}, "in_equilibrium_with": ["N₂ gas at 1000 K and 1 bar", "solid LaN from our own calculations", "solid LaP from the Materials Project", "solid Li₇PN₄ from the Materials Project"]}}, "ground_state": {"method": "r²SCAN", "program": "our DFT code", "energy_above_hull_meV_per_atom": 0, "magnetic_order": "none"}, "notes_on_the_results": {"notes": ["Aligned by the mean electrostatic potential, HSE06's valence-band top lies 0.54 eV below r²SCAN's, and its conduction-band bottom 0.11 eV above r²SCAN's, whose gap is 2.89 eV with the supercell's settings. Unless it is said below, a deep level stays put while those edges move, so its depth changes by that edge's shift.", "The formation energies and levels are from single points in our DFT code with r²SCAN, at the same k-point, on the structures that VASP relaxed: the perfect cell's and the defect's at charges of +1 and −1. The elements' energies are our DFT code's too, as the chemical potentials are. The structures, the spins, the orbitals that decide which states count and the band masses are VASP's. So are r²SCAN's own gap and band edges above.", "The level (+1/0) is shallow: no deeper state of its electron was found by a search that began in PBEsol, and a hydrogen-like model with a calculated band mass of 1.4 free-electron masses binds it by roughly 0.061 eV. No negative state was found to be stable in the gap (though the crossing (+1/−1) lies only 0.16 eV inside the conduction band).", "At a charge of +1, it has 4 N at 1.63 to 1.67 Å, where Si had 4 N at 1.73 to 1.76 Å.", "At a charge of −1 it or the atoms near it can rearrange, but the best such structure that was found misses being stable by 0.37 eV where it comes nearest: it has 3 N at 1.65 to 1.71 Å, where Si had 4 N at 1.73 to 1.76 Å (of which 1 N is now 3.13 Å away), and lies 1.0 Å off the site.", "Much of the conduction-band bottom lies on La, whose 4f levels r²SCAN misplaces, so the defect's levels are less sure than usual.", "N₂ is taken as no richer than at 1000 K and 1 bar, and all else is at 0 K. With the Fermi level less than 2.22 eV above the valence-band top its energy is below zero, so it would form until it had pushed the Fermi level back.", "Only the nearest neighbours are listed, so longer bonds may be left out. HSE06 often makes so wide a gap too narrow, by a few tenths of an eV or, in the widest, by over 2 eV, so levels may lie further from one edge or both than is given, and one just inside the true gap may be missed. The edges' error also passes into the formation energies of charged states, and of those with a shallow or localised carrier."]}, "run_times": {"this_property": ["Our DFT code, r²SCAN single point (52 atoms, 12 k-points): 20 s on 4 vCPUs (Intel Xeon).", "Our DFT code, HSE06 single point with band energies (52 atoms, 12 k-points, bands at 2 k-points): 3.7 min on 32 vCPUs (Intel Xeon).", "Our DFT code, r²SCAN single point with band energies (52 atoms, 32 k-points, bands at 4 k-points): 20 s on 16 vCPUs (Intel Xeon).", "Our DFT code, r²SCAN DFPT Γ-point phonons, permittivity and Born charges with their ground state (52 atoms, 24 k-points, further k-points of its own for the field's response): 1.8 min on 16 vCPUs (AMD EPYC).", "pydefect, finite-size charge corrections, 11 runs: 2 to 3 s each on 4 vCPUs, summing to 24 s.", "Our DFT code, r²SCAN single point, 3 runs (104 atoms, 1 k-point): from 67 s to 2.0 min (charged cell) on 4 vCPUs (Intel Xeon), summing to 4.9 min.", "Its runs, timed or not, include those on the perfect crystal, and any on an element, but not those behind its hull of competing phases."]}}